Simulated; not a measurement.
{"material": "amorphous Ta₆₄Zr₂₆Al₁₀ oxide", "nominal_atomic_percent": {"Al": 3.06, "O": 69.42, "Ta": 19.57, "Zr": 7.95}, "how_its_cells_were_made": "The learned potential PET-MAD-S 1.6 cooled 6 melts of about 99 atoms (starting temperature 4200 to 4500 K) at 93 to 99 K/ps, with its pressure corrected to DFT's, to 45% of their starting temperature, and then to 300 K in a few ps. VASP, in r²SCAN+rVV10 without spin, then relaxed each glass's atoms and volume at 0 K. Springs kept the hot anions from pairing. So fast a quench leaves more disorder than a real glass has, and the composition may really crystallise or unmix.", "cell": "Number 6 of 6. One cell's values scatter about the glass's.", "atoms_in_the_cell": {"Al": 3, "O": 68, "Ta": 19, "Zr": 8}, "structure": {"method": "A learned potential's quench, last relaxed in r²SCAN+rVV10 by our DFT code.", "cubic_cell_side_angstrom": 10.836, "positions_angstrom": {"Al": [[5.47, 0.5, 10.18], [0.62, 3.84, 4.02], [6.21, 2.96, 2.99]], "O": [[5.56, 5.48, 5.17], [0.63, 3.56, 5.93], [9.98, 2.93, 3.79], [3.58, 4.4, 6.32], [8.99, 10.15, 8.27], [2.37, 3.45, 4.15], [4.14, 0.09, 0.39], [7.14, 5.62, 7.35], [9.22, 7.07, 9.23], [10.55, 3.2, 9.86], [1.63, 3.86, 8.18], [7.58, 0.3, 6.28], [8.32, 9.41, 4.68], [10.11, 6.9, 2.25], [3.13, 1.73, 6.88], [9.98, 0.39, 10.67], [5.7, 10.48, 2.86], [3.23, 9.3, 3.89], [0.85, 4.11, 2.17], [4.98, 0.73, 5.19], [9.01, 2.66, 1.09], [4.79, 2.0, 9.5], [8.31, 6.54, 4.39], [9.82, 7.64, 6.22], [3.23, 0.98, 3.09], [7.66, 8.15, 7.29], [2.55, 7.47, 10.54], [8.94, 2.92, 6.42], [6.74, 3.88, 10.11], [4.78, 6.96, 7.33], [6.41, 7.36, 9.61], [4.42, 4.32, 8.67], [1.95, 10.02, 1.73], [10.52, 5.45, 7.15], [1.93, 6.69, 7.92], [8.25, 9.14, 0.12], [2.81, 6.5, 5.13], [1.12, 1.72, 0.89], [0.44, 8.53, 4.08], [10.3, 0.26, 2.91], [0.68, 5.51, 10.7], [4.73, 5.57, 0.21], [6.1, 3.14, 6.9], [10.74, 10.2, 6.16], [7.01, 7.12, 1.89], [4.59, 6.07, 2.79], [2.16, 6.76, 2.13], [6.9, 4.56, 3.04], [7.42, 1.71, 3.39], [0.24, 8.67, 0.24], [0.39, 5.61, 4.5], [6.33, 10.25, 8.99], [2.15, 1.22, 9.21], [2.9, 3.52, 10.63], [2.63, 9.14, 6.83], [5.73, 8.04, 4.33], [1.83, 0.67, 5.15], [6.99, 0.8, 0.17], [5.32, 2.91, 1.46], [1.27, 9.71, 8.93], [8.12, 1.87, 8.9], [4.58, 8.51, 1.41], [8.73, 5.32, 0.32], [8.93, 4.42, 8.52], [5.36, 9.35, 6.44], [4.18, 8.93, 9.04], [4.85, 3.07, 4.11], [0.06, 1.56, 7.68]], "Ta": [[8.88, 6.39, 7.6], [6.63, 6.35, 3.53], [9.05, 9.5, 6.46], [3.8, 6.91, 1.15], [1.08, 3.53, 0.43], [5.9, 8.51, 8.15], [4.02, 10.28, 2.13], [4.98, 3.71, 10.67], [8.63, 3.72, 10.32], [0.7, 7.02, 0.91], [10.14, 7.06, 4.16], [7.54, 2.0, 7.13], [9.17, 1.75, 2.71], [3.1, 2.68, 8.52], [10.49, 3.38, 7.63], [5.36, 5.05, 7.09], [3.53, 1.75, 4.81], [2.49, 8.28, 8.67], [8.33, 10.72, 9.99]], "Zr": [[1.04, 10.72, 10.83], [1.21, 10.29, 3.64], [1.47, 0.22, 7.2], [6.39, 10.05, 4.71], [7.87, 7.22, 0.07], [3.89, 8.2, 5.42], [3.82, 4.89, 4.22], [1.67, 5.34, 6.49]]}}, "density": {"method": "The volume that VASP's r²SCAN+rVV10 gave after the learned potential's quench.", "known_error": "It was 4% from the measured density (root mean square) in 45 oxide glasses and dense films.", "g_per_cm3": 6.97}, "thermal_conductivity": {"method": "Calculated by the harmonic theory of Allen and Feldman, in r²SCAN+rVV10 without spin, by our plane-wave PAW DFT code. That relaxed the cell's atoms again at its volume, to 0.003 eV/Å, and found its force constants by perturbation theory, at 500 eV and Γ. They were interpolated to 4×4×4 wavevectors, with the long-ranged forces of the Born charges. A mode's diffusivity sums its couplings to the others by the heat flux, and we gave that sum's delta function a Gaussian's standard deviation of 1.1 meV, which is four spacings of the lower half of the modes. The modes have Bose–Einstein statistics, and the structure is frozen at every temperature. Anharmonicity, the long free paths of sound waves, any electrons' heat and a film's interfaces are left out.", "known_error": "It usually reads low, and it failed its check on films. For about 55 bulk oxide glasses at room temperature, it gave a median 0.8 of the measured value, and 0.65 to 1.1 for eight in ten. About a quarter of those were measured as diffusivities, which we multiplied by our own heat capacities. For 19 oxide and nitride films the median was 0.8 too, but that range was 0.5 to 1.6, and it predicted the changes between one laboratory's films no better than assuming none. In–Zn and In–Ga–Zn oxides read 0.45 to 0.75, and no oxide of Hf or Zr could be checked. Other temperatures are nearly unchecked, and the cold values can be much lower still, as Si₃N₄'s was at 100 K.", "at_300_k_w_per_m_k": 0.795, "along_x_y_and_z_at_300_k_w_per_m_k": [0.815, 0.822, 0.747], "by_temperature_w_per_m_k": {"100 K": 0.396, "150 K": 0.549, "200 K": 0.658, "250 K": 0.737, "300 K": 0.795, "400 K": 0.87, "500 K": 0.914, "600 K": 0.942}}, "dielectric_response": {"method": "Perturbation theory in r²SCAN+rVV10 by our DFT code, on a shifted 2×2×2 mesh, with the ions' part from the harmonic modes at Γ. One soft mode can dominate that part in a cell.", "known_error": "These weren't themselves checked against measurements. In 356 oxide cells both constants were a median 2% above those of a method in VASP, whose static constant erred by about 25% against measured oxides. That one was 1.6 to 1.8 times too high for five of nine films with much La or Zr, and only 0.4 to 0.6 of the four highest measured constants, those of Nb₂O₅, SrTa₂O₆, LaLuO₃ and a bismuth borate.", "electronic_dielectric_constant": 4.36, "static_dielectric_constant": 19.4, "mean_born_charges_e": {"Al": 3.45, "O": -2.47, "Ta": 6.01, "Zr": 5.48}}, "run_times": ["r²SCAN+rVV10 relaxation, perturbation theory with a field and Allen–Feldman sums in our DFT code (98 atoms): 537 s on 16 vCPUs (AMD EPYC)."]}